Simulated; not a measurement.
{"formula": "Ca2YPaO6", "space_group": "R3", "property": "electric field gradients and quadrupole couplings", "method": {"name": "r²SCAN", "program": "dft", "known_error": "In our tests on 74 crystals, 83 quadrupole couplings of various elements lay typically 10% from the measured ones, and within 25% four times in five, though small ones can be far off."}, "notes": ["The gradients are for atoms at rest. Vzz is the tensor's principal value of largest size. A coupling is the size of eQVzz/h, for the isotope's tabulated quadrupole moment Q (Stone, IAEA, INDC(NDS)-0833, 2021). A site's number counts its element's sites in the structure's order. The gradients are calculated with harder PAW data than usual, which can change the gradients at elements other than Pa by about a tenth.", "Spin–orbit coupling is left out, which can move the gradients at and beside Pa. In our tests it moved some heavy elements' by next to nothing, and Bi's in Bi₂Se₃ by over half.", "The remaining notes are on the crystal's structure and ground state.", "Few compounds of Pa have been made, so a missing competing phase is likelier than usual.", "Where empty 5f levels set the gap, that in r²SCAN can be far narrower than a hybrid functional's, and we haven't tested it against measurement.", "With spin–orbit coupling a gap in r²SCAN is usually too narrow, so it needn't be nearer the real one than the gap without."], "caution": "Some of these results are doubtful; see the notes after them.", "values": {"sites": {"Ca1": {"Vzz_1e21_V_per_m2": 2.71, "asymmetry": 0.0, "isotope": "43Ca", "quadrupole_coupling_size_MHz": 2.67, "highest_NQR_line_MHz": 0.572}, "Ca2": {"Vzz_1e21_V_per_m2": 2.51, "asymmetry": 0.0, "isotope": "43Ca", "quadrupole_coupling_size_MHz": 2.48, "highest_NQR_line_MHz": 0.531}, "Y": {"Vzz_1e21_V_per_m2": 3.02, "asymmetry": 0.0}, "Pa": {"Vzz_1e21_V_per_m2": 17.0, "asymmetry": 0.0, "Vzz_axis": "along c"}, "O1": {"Vzz_1e21_V_per_m2": -0.8, "asymmetry": 0.74, "isotope": "17O", "quadrupole_coupling_size_MHz": 0.493, "highest_NQR_line_MHz": 0.136}, "O2": {"Vzz_1e21_V_per_m2": 0.71, "asymmetry": 0.94, "isotope": "17O", "quadrupole_coupling_size_MHz": 0.44, "highest_NQR_line_MHz": 0.117}}}, "structure": {"cell": {"a": 5.847, "c": 15.055}, "sites": [["Ca", "3a", 0, 0, 0], ["Ca", "3a", 0, 0, 0.4972], ["Y", "3a", 0, 0, 0.2181], ["Pa", "3a", 0, 0, 0.7146], ["O", "9b", 0.0549, 0.3524, 0.7825], ["O", "9b", 0.0607, 0.6932, 0.2861]], "relaxed_in": "r²SCAN", "starting_structure": "a calculated one from the Alexandria database"}, "ground_state": {"method": "r²SCAN", "program": "dft", "energy_above_hull_meV_per_atom": 48, "magnetic_order": "none"}, "notes_on_the_results": {"notes": ["Where the asymmetry is near 1, Vzz's sign and axis say little."]}, "run_times": {"this_property": ["r²SCAN single point with electric field gradients (10 atoms, 320 k-points, 800 eV cutoff): 54 s on 4 vCPUs (Intel Xeon)."]}}